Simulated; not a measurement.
{"formula": "MgZnSeS", "space_group": "P3m1", "property": "spin–orbit splittings at the band edges", "method": {"name": "r²SCAN with spin–orbit coupling", "program": "dft", "known_error": "In our tests on 11 semiconductors with no atom heavier than tellurium, r²SCAN's split-off energies were typically 5% under the measured ones (in Carrier and Wei, arXiv:cond-mat/0403409), while its gaps are usually too narrow, and its spin splittings have had only one test against measurement (Sakano et al., arXiv:1205.3005)."}, "notes": ["The bands, and so the gap, were made self-consistent with spin–orbit coupling, with no atom moved.", "The remaining notes are on the crystal's structure and ground state.", "The gap in r²SCAN is typically 20 to 30% too narrow, by our tests."], "values": {"r²SCAN_gap_without_the_coupling_eV": 2.58, "r²SCAN_gap_with_the_coupling_eV": 2.47, "valence_top_at": "Γ", "conduction_bottom_at": "Γ", "valence_split_off_energy_eV": 0.29, "valence_spin_splitting_meV": 0, "valence_spin_splitting_coefficient_α_eV_Å": "under 0.05", "conduction_spin_splitting_meV": 0, "conduction_spin_splitting_coefficient_α_eV_Å": 0.07}, "structure": {"cell": {"a": 4.017, "c": 6.525}, "sites": [["Mg", "1a", 0, 0, 0], ["Zn", "1b", "1/3", "2/3", 0.4746], ["Se", "1a", 0, 0, 0.6025], ["S", "1b", "1/3", "2/3", 0.116]], "relaxed_in": "r²SCAN", "starting_structure": "a calculated one, made by putting other elements into a structure from the Materials Project or the Crystallography Open Database and relaxing it with the learned potential PET-OMat"}, "ground_state": {"method": "r²SCAN", "program": "dft", "energy_above_hull_meV_per_atom": 24, "magnetic_order": "none"}, "notes_on_the_results": {"notes": ["Without the coupling, the valence edge at Γ has three levels within 287 meV. With it, the second pair of levels there lies 157 meV lower than the first, and the third 467 meV lower. That fits one threefold level which the crystal field has split, with a split-off energy of 292 meV, though the levels' orbitals weren't examined.", "Without the coupling, the conduction edge isn't a threefold level that lies clear of the other bands, so it gets no split-off energy.", "Spins at the valence edge: the band's two branches lie within 1 meV of each other. Near Γ they have no splitting that is linear in k, or one with a coefficient under 0.05 eV Å.", "Spins at the conduction edge: the band's two branches lie within 1 meV of each other. Near Γ they part by 2αk, with a linear coefficient α of 0.07 eV Å across [0 0 1] and next to nothing along it. The spins circle round the point at right angles to k, in Rashba's pattern. Their component along any one axis makes up at most 50% of their squared length, with each direction of k weighted by its splitting squared. By the same measure, Rashba's pattern makes up 100%."]}, "run_times": {"this_property": ["r²SCAN+SOC single point with band energies (4 atoms, 144 k-points, with a search for the band edges over many further k-points): 8 s on 16 vCPUs (AMD EPYC)."]}}